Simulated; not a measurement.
{"case": "Zn in place of Ge or Si at the interface of Si₀.₅Ge₀.₅ on Ge(001)", "method": "The results below are calculated by density functional theory, and not measured. Each follows the name of its functional. The learned potential PET-MAD relaxed 227 starting structures. From its lowest and displacements of the best, r²SCAN in our DFT code (PAW, 500 eV, Gaussian smearing of 0.1 eV) relaxed 23 to 0.02 eV/Å on a shifted 3×3 k-mesh, and gave the listed sites' values on 7×7. The cell keeps the clean superlattice's size. HSE06, also in our DFT code, ran on the whole cell at r²SCAN's structures. Its value is its difference from r²SCAN on 3×3, added to r²SCAN's. Taking that on 2×2 instead moves the energies and shifts that are given by up to 0.05 eV. For 4 of HSE06's sites our DFT code warned that a state with a gap or unpaired electrons might lie lower, which wasn't pursued. Band edges are the bulk crystal's in the same functional, placed in the cell by the potential at its atoms. For the lower density, only each region's lowest site, and any undistorted rival of a distorted one, were relaxed again by r²SCAN in a wider cell, with spin where they had it and values on 4×4. The meshes leave a change of under about 0.03 eV between the densities unresolved. A site has spin only where a moment is given. Nothing has spin–orbit coupling.", "check_against_measurements": "Eight partition energies, of B, P and As between Si or Ge and SiGe and of Be and Zn at junctions on GaAs and InP, were compared with values worked out from measured concentrations, after scaling to the measured alloy where that differed. r²SCAN had the preferred side right in all eight and missed them by 0.05 eV (root mean square), and HSE06 by 0.07 eV, against 0.12 eV for guessing no preference. Arsenic was tested only against Ge, and the values on Si are means over two ordered alloys, of which that with 25% Ge gave P no preference. No measurement tested the segregation energies to the interface itself, the shifts, the offsets, any interstitial, any other dopant or host, or any other sort of junction.", "numerical_checks": "In 13 cases at such junctions, r²SCAN single points in VASP came within 0.02 eV of our DFT code's for one segregation energy each and any shift, and a finer k-mesh moved those by up to 0.02 eV. A longer search found no lower site for that energy. In eight more, with Li, Na, Cu, Br, Tl, Pb, Sc and Cd, r²SCAN in VASP came within 0.03 eV.", "limits": "This is one ordered interface at 0 K, with one dopant atom in each cell. It has no steps, dislocations, vacancies, clusters or second phases, which can dominate a real sample, and nothing tests whether so much of the dopant would dissolve.", "interface": "Calculated figures here are r²SCAN's, unless another method is named. The cell is a coherent (001) superlattice of 28 Å of Ge and 27 Å of Si₀.₅Ge₀.₅, in the diamond structure, at r²SCAN's lattice constant of Ge (a = 5.676 Å). The Si₀.₅Ge₀.₅ is stretched by 2.3% in the plane. The Si₀.₅Ge₀.₅ is an ordered stand-in for the random alloy, in which every atom has two Ge and two Si neighbours. In r²SCAN the clean cell has a gap of only 0.28 eV on a k-mesh through Γ, so a small shift of the bands can move charge between the layers. The atoms and the period were relaxed in r²SCAN from the ideal lattice's sites. No intermixed or stepped interface was tried, and there are no dislocations.", "definitions": "The segregation energy is that of the cell with Zn on the lowest site found at the interface, less that with it on the lowest found in one side's interior, both in place of Ge or Si. It is negative where the dopant prefers the interface, which reaches from about 3.7 Å under the boundary to 2.7 Å over it. The boundary is the height at which Ge, below, meets Si₀.₅Ge₀.₅. The energies in sites count from that lowest site at the interface. Every cell is neutral and has one dopant, so in an interior too the dopants form a sheet. Its carriers can pass to the other side, 1 to 2 nm away, so that reference isn't a bulk crystal's at a set Fermi level. The shift is the rise that the dopant gives to the bands of Si₀.₅Ge₀.₅ against those of Ge, from the electrostatic potential at each side's deep atoms, followed along its slope to the boundary. Only one of the cell's two interfaces is doped. An offset is the edge of Si₀.₅Ge₀.₅ less that of Ge. Zn was also tried as an interstitial, with DFT only where the potential put that near the lowest. Sites that replace different atoms are compared at the chemical potentials that the crystals Ge and SiGe set.", "warnings": ["The alloy is one ordered arrangement. In r²SCAN two such alloys on Si departed from a steady trend with Ge by about 0.1 eV in the conduction offset and 0.06 eV in donors' energies, so smaller values needn't have a random alloy's sign."], "dopant_density_in_1e14_per_cm2": 1.55, "segregation_energy_eV": {"from the interior of Ge": {"r2SCAN": 0.05, "HSE06": 0.05}, "from the interior of Si₀.₅Ge₀.₅": {"r2SCAN": -0.35, "HSE06": -0.38}}, "band_offset_shift_eV": {"r2SCAN": null, "HSE06": null}, "lowest_site_at_the_interface": {"relaxed_in": "r2SCAN", "place": "the third atomic layer of Ge", "sort": "in place of Ge", "height_over_the_boundary_A": -3.5, "neighbours": "4 Ge at 2.41 Å", "replaces_atom": 71}, "partition_energy_eV": {"inside Si₀.₅Ge₀.₅ less inside Ge": {"r2SCAN": 0.41, "HSE06": 0.43}}, "band_offsets_eV": {"r2SCAN": {"clean": {"valence": -0.09, "conduction": -0.13}}, "HSE06": {"clean": {"valence": -0.11, "conduction": -0.23}}}, "at_a_lower_density_in_r2SCAN": {"dopant_density_in_1e14_per_cm2": 0.78, "segregation_energy_eV": {"from the interior of Ge": 0.07, "from the interior of Si₀.₅Ge₀.₅": -0.31}, "band_offset_shift_eV": null, "neighbours_at_the_interface": "4 Ge at 2.41 Å"}, "sites": [{"relaxed_in": "r2SCAN", "place": "the interior of Ge", "sort": "in place of Ge", "height_over_the_boundary_A": -14.9, "neighbours": "4 Ge at 2.41 Å", "replaces_atom": 37, "counts_as_the_interface": false, "energy_eV": {"r2SCAN": -0.05, "HSE06": -0.05}}, {"relaxed_in": "r2SCAN", "place": "the sixth atomic layer of Ge", "sort": "in place of Ge", "height_over_the_boundary_A": -7.8, "neighbours": "4 Ge at 2.40 to 2.41 Å", "replaces_atom": 57, "counts_as_the_interface": false, "energy_eV": {"r2SCAN": -0.04}}, {"relaxed_in": "r2SCAN", "place": "the third atomic layer of Ge", "sort": "in place of Ge", "height_over_the_boundary_A": -3.5, "neighbours": "4 Ge at 2.41 Å", "replaces_atom": 71, "counts_as_the_interface": true, "energy_eV": {"r2SCAN": 0.0, "HSE06": 0.0}, "band_offset_shift_eV": {"r2SCAN": null, "HSE06": null}}, {"relaxed_in": "r2SCAN", "place": "the second atomic layer of Ge", "sort": "in place of Ge", "height_over_the_boundary_A": -2.1, "neighbours": "4 Ge at 2.41 to 2.42 Å", "replaces_atom": 75, "counts_as_the_interface": true, "energy_eV": {"r2SCAN": 0.02, "HSE06": 0.03}, "band_offset_shift_eV": {"r2SCAN": null, "HSE06": null}}, {"relaxed_in": "r2SCAN", "place": "the first atomic layer of Ge", "sort": "in place of Ge", "height_over_the_boundary_A": -0.6, "neighbours": "1 Si at 2.36 Å and 3 Ge at 2.41 to 2.43 Å", "replaces_atom": 77, "counts_as_the_interface": true, "energy_eV": {"r2SCAN": 0.13}, "band_offset_shift_eV": {"r2SCAN": null}}, {"relaxed_in": "r2SCAN", "place": "the first atomic layer of Si₀.₅Ge₀.₅", "sort": "in place of Si", "height_over_the_boundary_A": 0.7, "neighbours": "1 Si at 2.35 Å and 3 Ge at 2.41 to 2.44 Å", "replaces_atom": 83, "counts_as_the_interface": true, "energy_eV": {"r2SCAN": 0.15}, "band_offset_shift_eV": {"r2SCAN": null}}, {"relaxed_in": "r2SCAN", "place": "the interior of Si₀.₅Ge₀.₅", "sort": "in place of Si", "height_over_the_boundary_A": 13.0, "neighbours": "2 Si at 2.37 Å and 2 Ge at 2.43 Å", "replaces_atom": 119, "counts_as_the_interface": false, "energy_eV": {"r2SCAN": 0.35, "HSE06": 0.38}}, {"relaxed_in": "r2SCAN", "place": "the interior of Si₀.₅Ge₀.₅", "sort": "in place of Ge", "height_over_the_boundary_A": 13.0, "neighbours": "2 Si at 2.37 Å and 2 Ge at 2.43 Å", "replaces_atom": 117, "counts_as_the_interface": false, "energy_eV": {"r2SCAN": 0.41}}], "change_in_an_electrons_potential_energy": {"about": "In r²SCAN, with the dopant on that lowest site: the median over the other atoms in slices of 4 Å, against the deep atoms of Ge.", "height_over_the_boundary_A": [-26, -22, -18, -13, -10, -6, -2, 2, 6, 10, 14, 18, 23, 26], "eV": [-0.06, -0.07, -0.05, -0.02, 0.06, 0.22, 0.27, 0.15, 0.07, 0.03, 0.0, -0.02, -0.04, -0.05]}, "why_null": ["For r²SCAN's shift, HSE06's shift, the lower density's shift and a shift in sites: the doped cell has a partly filled band or bent bands, so that the shift depends on where it's read."], "structures": {"about": "Cartesian positions in Å, both relaxed in r²SCAN. The doped one has the lowest site at the interface, and began from PET-MAD's relaxed structure. Atoms count from 1.", "cell": [[8.0271, 0.0, 0.0], [0.0, 8.0271, 0.0], [0.0, 0.0, 55.6562]], "boundary_z": 28.35, "clean": ["Ge 0.008 -0.032 0.708", "Ge 4.022 3.981 0.708", "Ge 4.005 0.029 0.694", "Ge -0.008 4.042 0.694", "Ge 2.010 0.008 2.128", "Ge 6.024 4.022 2.128", "Ge 6.017 -0.009 2.113", "Ge 2.004 4.005 2.113", "Ge 1.998 2.010 3.546", "Ge 6.011 6.024 3.546", "Ge 2.015 6.017 3.530", "Ge 6.029 2.003 3.531", "Ge 4.017 2.008 4.949", "Ge 0.003 6.022 4.949", "Ge 4.010 6.019 4.964", "Ge -0.004 2.006 4.964", "Ge 0.001 -0.003 6.376", "Ge 4.015 4.010 6.376", "Ge 4.012 0.004 6.374", "Ge -0.001 4.017 6.374", "Ge 2.007 0.002 7.794", "Ge 6.021 4.015 7.794", "Ge 6.020 -0.001 7.792", "Ge 2.006 4.013 7.792", "Ge 2.006 2.008 9.213", "Ge 6.019 6.021 9.213", "Ge 2.008 6.020 9.210", "Ge 6.022 2.007 9.210", "Ge 4.015 2.008 10.629", "Ge 0.001 6.021 10.629", "Ge 4.013 6.021 10.631", "Ge 0.000 2.008 10.631", "Ge 0.000 0.001 12.048", "Ge 4.014 4.014 12.048", "Ge 4.014 0.002 12.049", "Ge 0.001 4.015 12.049", "Ge 2.007 0.002 13.467", "Ge 6.021 4.015 13.467", "Ge 6.021 0.001 13.467", "Ge 2.008 4.015 13.467", "Ge 2.007 2.008 14.886", "Ge 6.021 6.022 14.885", "Ge 2.008 6.022 14.885", "Ge 6.021 2.008 14.885", "Ge 4.014 2.008 16.304", "Ge 0.001 6.021 16.304", "Ge 4.014 6.022 16.304", "Ge 0.001 2.009 16.304", "Ge 0.000 0.002 17.721", "Ge 4.014 4.016 17.721", "Ge 4.015 0.002 17.723", "Ge 0.001 4.015 17.724", "Ge 2.006 0.002 19.140", "Ge 6.019 4.015 19.140", "Ge 6.023 0.002 19.142", "Ge 2.009 4.016 19.142", "Ge 2.008 2.008 20.558", "Ge 6.022 6.021 20.558", "Ge 2.007 6.023 20.560", "Ge 6.021 2.010 20.560", "Ge 4.013 2.005 21.979", "Ge 0.000 6.018 21.978", "Ge 4.016 6.025 21.976", "Ge 0.002 2.012 21.976", "Ge -0.003 0.003 23.388", "Ge 4.011 4.016 23.388", "Ge 4.018 0.000 23.404", "Ge 0.004 4.013 23.403", "Ge 1.999 -0.002 24.807", "Ge 6.013 4.011 24.807", "Ge 6.030 0.005 24.822", "Ge 2.016 4.018 24.821", "Ge 2.011 2.000 26.224", "Ge 6.025 6.013 26.224", "Ge 2.005 6.030 26.239", "Ge 6.018 2.016 26.239", "Ge 4.007 1.978 27.658", "Ge -0.007 5.991 27.659", "Ge 4.023 6.053 27.644", "Ge 0.010 2.039 27.644", "Ge -0.031 0.010 29.034", "Ge 3.982 4.023 29.034", "Si 4.040 -0.006 29.048", "Si 0.026 4.007 29.048", "Ge 2.024 -0.031 30.397", "Ge 6.037 3.982 30.397", "Si 6.000 0.026 30.411", "Si 1.986 4.040 30.411", "Ge 2.036 2.024 31.762", "Ge 6.049 6.037 31.763", "Si 1.978 6.001 31.776", "Si 5.992 1.987 31.776", "Si 4.031 1.984 33.140", "Si 0.017 5.998 33.140", "Ge 3.994 6.042 33.127", "Ge -0.020 2.029 33.127", "Ge -0.025 -0.020 34.498", "Ge 3.989 3.993 34.498", "Si 4.034 0.017 34.499", "Si 0.020 4.031 34.499", "Ge 2.027 -0.025 35.862", "Ge 6.040 3.989 35.862", "Si 5.998 0.020 35.864", "Si 1.985 4.033 35.864", "Ge 2.028 2.027 37.227", "Ge 6.042 6.040 37.227", "Si 1.984 5.998 37.229", "Si 5.997 1.986 37.229", "Si 4.032 1.985 38.594", "Si 0.019 5.999 38.593", "Ge 3.991 6.041 38.592", "Ge -0.023 2.028 38.591", "Ge -0.024 -0.022 39.957", "Ge 3.990 3.991 39.958", "Si 4.032 0.019 39.957", "Si 0.019 4.033 39.957", "Ge 2.026 -0.023 41.322", "Ge 6.041 3.991 41.322", "Si 5.998 0.020 41.322", "Si 1.984 4.034 41.322", "Ge 2.027 2.028 42.687", "Ge 6.040 6.042 42.687", "Si 1.984 5.999 42.687", "Si 5.998 1.985 42.686", "Si 4.032 1.986 44.051", "Si 0.019 5.999 44.052", "Ge 3.990 6.041 44.051", "Ge -0.024 2.028 44.051", "Ge -0.023 -0.023 45.417", "Ge 3.990 3.991 45.417", "Si 4.032 0.020 45.415", "Si 0.018 4.034 45.415", "Ge 2.028 -0.022 46.781", "Ge 6.041 3.992 46.782", "Si 5.997 0.020 46.780", "Si 1.983 4.034 46.780", "Ge 2.026 2.029 48.146", "Ge 6.039 6.043 48.146", "Si 1.984 5.998 48.144", "Si 5.998 1.985 48.144", "Si 4.033 1.988 49.509", "Si 0.019 6.002 49.509", "Ge 3.988 6.038 49.511", "Ge -0.025 2.025 49.510", "Ge -0.021 -0.023 50.881", "Ge 3.993 3.990 50.882", "Si 4.030 0.021 50.868", "Si 0.016 4.034 50.868", "Ge 2.034 -0.018 52.246", "Ge 6.048 3.996 52.246", "Si 5.991 0.019 52.233", "Si 1.977 4.032 52.233", "Ge 2.022 2.038 53.612", "Ge 6.037 6.051 53.611", "Si 1.986 5.993 53.598", "Si 5.999 1.980 53.598", "Si 4.039 2.013 54.960", "Si 0.026 6.026 54.961", "Ge 3.981 6.011 54.974", "Ge -0.033 1.997 54.974"], "doped": ["Ge 0.006 -0.043 0.713", "Ge 4.020 3.970 0.713", "Ge 4.003 0.018 0.698", "Ge -0.011 4.031 0.698", "Ge 2.008 -0.003 2.134", "Ge 6.021 4.010 2.134", "Ge 6.015 -0.021 2.118", "Ge 2.001 3.993 2.119", "Ge 1.995 1.998 3.553", "Ge 6.009 6.012 3.552", "Ge 2.013 6.005 3.537", "Ge 6.026 1.991 3.537", "Ge 4.014 1.996 4.956", "Ge 0.001 6.010 4.956", "Ge 4.007 6.007 4.972", "Ge -0.006 1.993 4.972", "Ge -0.002 -0.016 6.386", "Ge 4.012 3.998 6.385", "Ge 4.009 -0.009 6.383", "Ge -0.005 4.005 6.383", "Ge 2.004 -0.011 7.805", "Ge 6.018 4.003 7.805", "Ge 6.017 -0.013 7.804", "Ge 2.003 4.000 7.802", "Ge 2.002 1.996 9.225", "Ge 6.015 6.008 9.226", "Ge 2.004 6.007 9.223", "Ge 6.018 1.994 9.224", "Ge 4.010 1.995 10.643", "Ge -0.003 6.008 10.643", "Ge 4.009 6.007 10.646", "Ge -0.004 1.995 10.646", "Ge -0.003 -0.013 12.064", "Ge 4.009 4.001 12.066", "Ge 4.007 -0.012 12.064", "Ge -0.004 4.002 12.066", "Ge 2.002 -0.012 13.486", "Ge 6.016 4.001 13.486", "Ge 6.016 -0.013 13.481", "Ge 2.002 4.001 13.488", "Ge 2.001 1.994 14.907", "Ge 6.014 6.010 14.903", "Ge 2.002 6.009 14.907", "Ge 6.015 1.992 14.903", "Ge 4.010 1.991 16.325", "Ge -0.008 6.010 16.325", "Ge 4.010 6.010 16.326", "Ge -0.007 1.991 16.325", "Ge -0.010 -0.013 17.748", "Ge 4.015 4.001 17.738", "Ge 4.011 -0.013 17.750", "Ge -0.015 4.001 17.738", "Ge 2.000 -0.013 19.168", "Ge 6.013 4.001 19.171", "Ge 6.015 -0.012 19.178", "Ge 2.000 4.001 19.142", "Ge 2.000 2.006 20.565", "Ge 6.014 6.005 20.594", "Ge 2.000 5.994 20.566", "Ge 6.013 1.997 20.596", "Ge 3.992 1.975 22.007", "Ge 0.006 6.020 22.007", "Ge 3.994 6.028 22.006", "Ge 0.007 1.979 22.007", "Ge -0.052 -0.014 23.427", "Ge 4.018 4.002 23.409", "Ge 4.053 -0.014 23.439", "Ge -0.013 3.999 23.423", "Ge 1.992 -0.014 24.786", "Ge 6.009 3.999 24.861", "Zn 6.019 -0.005 24.838", "Ge 2.010 4.005 24.835", "Ge 2.007 1.978 26.234", "Ge 6.027 6.045 26.211", "Ge 2.003 6.027 26.248", "Ge 6.018 1.959 26.228", "Ge 4.022 1.980 27.656", "Ge -0.025 5.968 27.658", "Ge 4.039 6.031 27.641", "Ge -0.011 2.042 27.645", "Ge -0.033 -0.001 29.024", "Ge 3.967 4.013 29.049", "Si 4.036 -0.016 29.039", "Si 0.035 3.997 29.065", "Ge 2.021 -0.041 30.390", "Ge 6.033 3.973 30.394", "Si 5.998 0.017 30.401", "Si 1.982 4.032 30.430", "Ge 2.033 2.008 31.766", "Ge 6.046 6.031 31.759", "Si 1.976 5.998 31.781", "Si 5.989 1.976 31.772", "Si 4.030 1.974 33.140", "Si 0.013 5.991 33.139", "Ge 3.993 6.035 33.127", "Ge -0.024 2.019 33.126", "Ge -0.029 -0.029 34.499", "Ge 3.987 3.985 34.495", "Si 4.033 0.009 34.501", "Si 0.017 4.022 34.497", "Ge 2.024 -0.033 35.861", "Ge 6.037 3.980 35.861", "Si 5.996 0.012 35.867", "Si 1.982 4.025 35.862", "Ge 2.026 2.018 37.226", "Ge 6.039 6.031 37.227", "Si 1.981 5.990 37.228", "Si 5.995 1.978 37.230", "Si 4.029 1.977 38.594", "Si 0.017 5.989 38.594", "Ge 3.988 6.032 38.592", "Ge -0.025 2.019 38.592", "Ge -0.026 -0.031 39.957", "Ge 3.987 3.982 39.958", "Si 4.030 0.010 39.958", "Si 0.017 4.024 39.958", "Ge 2.024 -0.032 41.322", "Ge 6.038 3.982 41.322", "Si 5.996 0.011 41.322", "Si 1.982 4.024 41.323", "Ge 2.025 2.018 42.688", "Ge 6.038 6.032 42.687", "Si 1.982 5.990 42.688", "Si 5.996 1.976 42.687", "Si 4.030 1.976 44.052", "Si 0.016 5.990 44.053", "Ge 3.988 6.032 44.052", "Ge -0.026 2.018 44.052", "Ge -0.025 -0.032 45.418", "Ge 3.988 3.982 45.418", "Si 4.030 0.010 45.417", "Si 0.016 4.024 45.417", "Ge 2.026 -0.031 46.783", "Ge 6.039 3.982 46.783", "Si 5.995 0.010 46.781", "Si 1.981 4.024 46.781", "Ge 2.024 2.019 48.148", "Ge 6.038 6.033 48.148", "Si 1.982 5.989 48.146", "Si 5.996 1.975 48.146", "Si 4.031 1.978 49.511", "Si 0.017 5.992 49.511", "Ge 3.987 6.029 49.513", "Ge -0.027 2.015 49.513", "Ge -0.023 -0.033 50.883", "Ge 3.991 3.980 50.883", "Si 4.028 0.011 50.871", "Si 0.014 4.024 50.871", "Ge 2.033 -0.029 52.249", "Ge 6.046 3.985 52.249", "Si 5.989 0.008 52.235", "Si 1.975 4.021 52.235", "Ge 2.021 2.027 53.615", "Ge 6.034 6.040 53.615", "Si 1.984 5.982 53.601", "Si 5.997 1.969 53.601", "Si 4.037 2.002 54.964", "Si 0.024 6.016 54.964", "Ge 3.979 5.999 54.978", "Ge -0.034 1.986 54.978"]}, "run_times": ["r²SCAN relaxation in our DFT code, 24 runs (160 atoms): 175 to 660 s each on 16 vCPUs (AMD EPYC, Intel Xeon).", "search of the dopant's sites with the learned potential PET-MAD (160 atoms): 361 s on 16 vCPUs (Intel Xeon).", "r²SCAN single point in our DFT code, 12 runs (2 to 160 atoms): 6 to 193 s each on 16 vCPUs (AMD EPYC).", "r²SCAN single point in our DFT code, 17 runs (160 atoms): 209 to 675 s each on 32 vCPUs (AMD EPYC).", "HSE06 single point in our DFT code, 5 runs (160 atoms): 252 to 465 s each on 60 vCPUs (Intel Xeon).", "HSE06 single point in our DFT code, 5 runs (160 atoms): 147 to 193 s each on 32 vCPUs (AMD EPYC).", "HSE06 single point in our DFT code, 2 runs (2 to 8 atoms): 15 to 19 s each on 16 vCPUs (AMD EPYC).", "r²SCAN relaxation in our DFT code, 4 runs (320 atoms): 155 to 645 s each on 32 vCPUs (AMD EPYC).", "r²SCAN single point in our DFT code, 4 runs (320 atoms): 272 to 485 s each on 60 vCPUs (Intel Xeon).", "r²SCAN band edges of a bulk crystal in our DFT code, 4 runs (2 to 8 atoms): 4 to 16 s each on 16 vCPUs (AMD EPYC).", "HSE06 band edges of a bulk crystal in our DFT code, 2 runs (2 to 8 atoms): 6 to 23 s each on 16 vCPUs (AMD EPYC)."]}